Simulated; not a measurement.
{"formula": "KLaMnWO6", "space_group": "P2_1", "property": "Bader charges", "method": {"name": "r²SCAN+U (U = 1.7 eV on Mn and 3 eV on W), with Bader's analysis of the density", "program": "our DFT code", "known_error": "In our tests on over 100 crystals, our DFT code's and VASP's mean charges of an element differed by 0.01 e in the median, and by about 0.3 e at most, in perchlorates, where our DFT code's match a calculation with all the electrons."}, "notes": ["Sites are numbered by element in the order of the structure's list, and are given only where an element's atoms differ by 0.05 e or more.", "A Bader charge is not an oxidation state: in a salt it's usually smaller, and in an alloy it also counts how the atoms share the space.", "Our own script averages the atoms' charges, and gives any maximum of the density on a bond between two like atoms of a non-metal or metalloid to those atoms.", "The values leave out spin–orbit coupling.", "The remaining notes are on the crystal's structure and ground state.", "In our tests on oxides of divalent Mn or Ni, the gap in r²SCAN with a U was mostly too narrow, by up to 1.8 eV.", "r²SCAN+U can choose the wrong magnetic order, or give one to a crystal that really has none."], "caution": "The crystal's structure or ground state is in some doubt; see the notes after the results.", "structure": {"cell": {"a": 5.666, "b": 5.655, "c": 8.153, "beta": 90.43}, "sites": [["K", "2a", 0.2416, 0, 0], ["La", "2a", 0.2467, 0.9657, 0.4992], ["Mn", "2a", 0.2558, 0.4869, 0.7571], ["W", "2a", 0.2441, 0.4912, 0.2463], ["O", "2a", 0.0095, 0.7794, 0.754], ["O", "2a", 0.043, 0.7581, 0.2438], ["O", "2a", 0.1806, 0.5067, 0.4947], ["O", "2a", 0.2926, 0.4888, 0.024], ["O", "2a", 0.4651, 0.2392, 0.3029], ["O", "2a", 0.4952, 0.2078, 0.6962]], "relaxed_in": "r²SCAN+U (U = 1.7 eV on Mn and 3 eV on W)", "starting_structure": "a calculated one from the Alexandria database"}, "values": {"mean_charges_e": {"K": 0.84, "La": 2.19, "Mn": 1.58, "W": 3.16, "O": -1.3}, "charges_of_unlike_sites_e": {"O1": -1.26, "O2": -1.28, "O3": -1.35, "O4": -1.23, "O5": -1.32, "O6": -1.33}, "mean_basin_volumes_Å3": {"K": 16.7, "La": 17.6, "Mn": 9.7, "W": 8.5, "O": 13.0}}, "ground_state": {"method": "r²SCAN+U", "program": "our DFT code", "energy_above_hull_meV_per_atom": 0, "magnetic_order": "antiferromagnetic"}, "notes_on_the_results": {"notes": ["The remaining notes are on the crystal's structure and ground state.", "In rougher runs, whose k-points may differ, another magnetic order lies only 1.8 meV per Mn above the one that is given, and has a gap in r²SCAN+U that is about 0.4 eV narrower."]}, "run_times": {"this_property": ["Our DFT code, r²SCAN+U single point with Bader charges (40 atoms, 80 k-points, spin-polarised): 3.5 min on 16 vCPUs (Intel Xeon)."]}}